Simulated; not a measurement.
{"formula": "CuCoRhS4", "space_group": "P4_122", "property": "band gap", "method": {"name": "HSE06, without phonons or spin–orbit coupling", "program": "dft", "known_error": "In our tests HSE06 closed several narrow gaps, of up to 0.3 eV, and an optical one of 0.75 eV. A zero can also be false where the real crystal has a lower symmetry."}, "notes": ["The calculation keeps the crystal's symmetry, so it could miss a gap that needs orbitals or charges to order, or atoms to pair."], "structure": {"cell": {"a": 6.802, "c": 9.626}, "sites": [["Cu", "4c", 0.2527, 0.2527, 0.375], ["Co", "4a", 0, 0.2381, 0], ["Rh", "4b", 0.5, 0.2381, 0], ["S", "8d", 0.0131, 0.2409, 0.7651], ["S", "8d", 0.2412, 0.4718, 0.9936]], "relaxed_in": "r²SCAN", "starting_structure": "a calculated one from the Open Quantum Materials Database"}, "values": {"band_gap_eV": 0.0}, "ground_state": {"method": "r²SCAN", "program": "dft", "energy_above_hull_meV_per_atom": 4, "band_gap_eV": 0.0, "magnetic_order": "none"}, "notes_on_the_results": {"notes": ["The remaining notes are on the crystal's structure and ground state.", "The ground state's Fermi level lies about 0.3 eV below a gap of about 0.8 eV, with 4 holes between them for every 28 atoms."]}, "run_times": {"this_property": ["HSE06 single point with band energies (28 atoms, 32 k-points, bands at 6 k-points): 2.2 min on 16 vCPUs (Intel Xeon).", "HSE06 single point (28 atoms, 32 k-points): 81 s on 16 vCPUs (Intel Xeon).", "Together these used 57 vCPU-minutes."]}}